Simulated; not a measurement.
{"material": "amorphous Si₅₅P₃₀K₁₅ oxide", "nominal_atomic_percent": {"K": 5.13, "O": 65.81, "P": 10.26, "Si": 18.8}, "how_its_cells_were_made": "The learned potential PET-MAD-S 1.6 cooled 6 melts of about 102 atoms (starting temperature 3800 to 4400 K) at 84 to 98 K/ps, with its pressure corrected to DFT's, to 45% of their starting temperature, and then to 300 K in a few ps. VASP, in r²SCAN+rVV10 without spin, then relaxed each glass's atoms and volume at 0 K. Springs kept the hot anions from pairing. So fast a quench leaves more disorder than a real glass has, and the composition may really crystallise or unmix.", "cell": "Number 3 of 6. One cell's values scatter about the glass's.", "atoms_in_the_cell": {"K": 4, "O": 65, "P": 10, "Si": 19}, "structure": {"method": "A learned potential's quench, last relaxed in r²SCAN+rVV10 by our DFT code.", "cubic_cell_side_angstrom": 11.792, "positions_angstrom": {"K": [[8.71, 0.92, 1.06], [7.16, 2.56, 5.05], [11.76, 9.59, 1.74], [2.64, 2.96, 1.16]], "O": [[8.85, 9.0, 5.06], [7.03, 6.2, 8.27], [3.73, 8.55, 0.15], [10.52, 6.36, 8.37], [2.39, 4.03, 6.96], [1.58, 5.88, 5.34], [6.84, 10.11, 6.35], [9.7, 3.5, 0.24], [5.95, 9.28, 2.41], [4.38, 9.72, 9.91], [0.89, 7.36, 0.9], [2.32, 10.69, 11.53], [4.46, 4.37, 2.49], [9.29, 10.82, 7.0], [5.18, 7.39, 10.26], [8.7, 4.67, 7.32], [11.11, 3.78, 7.86], [9.4, 6.2, 0.23], [0.04, 5.81, 3.28], [2.28, 5.43, 11.62], [7.12, 7.39, 3.8], [4.38, 0.17, 8.72], [5.87, 1.54, 7.16], [2.21, 10.42, 8.47], [10.26, 4.61, 4.93], [6.67, 11.68, 2.04], [3.62, 6.38, 6.88], [0.27, 6.5, 10.42], [3.99, 2.63, 8.68], [6.57, 8.58, 8.53], [4.47, 9.73, 7.3], [4.61, 5.85, 4.53], [10.67, 0.43, 5.26], [1.64, 8.78, 6.47], [7.98, 8.02, 10.49], [8.32, 11.56, 4.72], [1.24, 6.14, 7.98], [2.74, 7.81, 9.67], [4.65, 10.76, 0.85], [5.74, 7.74, 6.18], [2.74, 9.81, 2.09], [6.51, 4.89, 6.16], [4.96, 6.88, 2.31], [2.26, 10.48, 4.51], [8.48, 2.05, 10.4], [2.67, 6.1, 2.95], [0.21, 8.54, 8.62], [10.16, 11.24, 2.97], [7.01, 5.9, 10.71], [8.26, 6.75, 6.15], [10.97, 2.45, 10.11], [0.09, 10.74, 7.11], [9.68, 6.85, 3.87], [10.72, 1.16, 7.81], [11.76, 5.02, 0.56], [9.45, 4.38, 9.76], [4.56, 11.1, 3.35], [3.27, 1.46, 6.83], [1.29, 2.19, 8.53], [9.27, 1.76, 3.59], [1.17, 8.1, 3.98], [7.33, 7.37, 1.21], [9.81, 4.81, 2.43], [2.34, 0.69, 2.59], [3.59, 8.18, 4.85]], "P": [[7.5, 5.61, 6.95], [1.02, 6.17, 0.02], [9.55, 3.03, 10.54], [5.54, 10.77, 2.19], [4.19, 5.71, 3.03], [10.39, 5.44, 3.75], [3.94, 8.27, 10.36], [3.24, 10.0, 0.63], [4.56, 1.42, 7.8], [9.65, 0.39, 4.01]], "Si": [[2.6, 2.68, 7.75], [8.31, 10.35, 5.8], [6.36, 7.71, 2.41], [1.38, 6.49, 3.87], [2.88, 11.17, 3.16], [2.19, 5.63, 6.82], [10.64, 11.69, 6.8], [9.99, 4.86, 8.28], [4.41, 7.03, 5.65], [1.04, 9.6, 7.72], [6.76, 7.26, 9.58], [11.48, 2.36, 8.54], [10.19, 4.96, 0.84], [8.44, 7.49, 4.72], [3.8, 10.45, 8.58], [5.94, 9.03, 7.15], [7.96, 6.83, 11.61], [2.17, 8.95, 4.96], [0.19, 6.94, 8.89]]}}, "density": {"method": "The volume that VASP's r²SCAN+rVV10 gave after the learned potential's quench.", "known_error": "It was 4% from the measured density (root mean square) in 45 oxide glasses and dense films.", "caution": "Some of these results are doubtful; see the notes after them.", "g_per_cm3": 2.07, "notes_on_the_results": {"caution": ["In this cell, 9.6% of the volume lies over 2.2 Å from any atom, where another cell of this glass has 3%. Such holes can put the density, the conductivity and the dielectric constants far under a dense film's."]}}, "thermal_conductivity": {"method": "Calculated by the harmonic theory of Allen and Feldman, in r²SCAN+rVV10 without spin, by our plane-wave PAW DFT code. That relaxed the cell's atoms again at its volume, to 0.003 eV/Å, and found its force constants by perturbation theory, at 500 eV and Γ. They were interpolated to 4×4×4 wavevectors, with the long-ranged forces of the Born charges. A mode's diffusivity sums its couplings to the others by the heat flux, and we gave that sum's delta function a Gaussian's standard deviation of 1.5 meV, which is four spacings of the lower half of the modes. The modes have Bose–Einstein statistics, and the structure is frozen at every temperature. Anharmonicity, the long free paths of sound waves, any electrons' heat and a film's interfaces are left out.", "known_error": "It usually reads low, and it failed its check on films. For about 55 bulk oxide glasses at room temperature, it gave a median 0.8 of the measured value, and 0.65 to 1.1 for eight in ten. About a quarter of those were measured as diffusivities, which we multiplied by our own heat capacities. For 19 oxide and nitride films the median was 0.8 too, but that range was 0.5 to 1.6, and it predicted the changes between one laboratory's films no better than assuming none. In–Zn and In–Ga–Zn oxides read 0.45 to 0.75, and no oxide of Hf or Zr could be checked. Other temperatures are nearly unchecked, and the cold values can be much lower still, as Si₃N₄'s was at 100 K.", "cautions": ["Some of these results are doubtful; see the notes after them."], "at_300_k_w_per_m_k": 0.571, "along_x_y_and_z_at_300_k_w_per_m_k": [0.611, 0.488, 0.614], "by_temperature_w_per_m_k": {"100 K": 0.305, "150 K": 0.406, "200 K": 0.478, "250 K": 0.53, "300 K": 0.571, "400 K": 0.628, "500 K": 0.664, "600 K": 0.689}, "notes_on_the_results": {"cautions": ["In this cell, some interpolated modes away from Γ are imaginary, and are left out."]}}, "dielectric_response": {"method": "Perturbation theory in r²SCAN+rVV10 by our DFT code, on a shifted 2×2×2 mesh, with the ions' part from the harmonic modes at Γ. One soft mode can dominate that part in a cell.", "known_error": "These weren't themselves checked against measurements. In 356 oxide cells both constants were a median 2% above those of a method in VASP, whose static constant erred by about 25% against measured oxides. That one was 1.6 to 1.8 times too high for five of nine films with much La or Zr, and only 0.4 to 0.6 of the four highest measured constants, those of Nb₂O₅, SrTa₂O₆, LaLuO₃ and a bismuth borate.", "electronic_dielectric_constant": 2.03, "static_dielectric_constant": 4.83, "mean_born_charges_e": {"K": 1.2, "O": -1.5, "P": 3.23, "Si": 3.19}}, "run_times": ["r²SCAN+rVV10 relaxation, perturbation theory with a field and Allen–Feldman sums in our DFT code (98 atoms): 509 s on 16 vCPUs (AMD EPYC)."]}